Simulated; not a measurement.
{"formula": "TeO2", "space_group": "P4_12_12", "property": "Raman spectrum", "method": {"name": "harmonic modes at Γ, from force constants, Born charges and Raman tensors by perturbation theory in r²SCAN, with Placzek's formula for a powder's areas at 532 nm and 300 K, off resonance", "program": "The DFT code, with our own scripts for the modes, their symmetries and their areas", "known_error": "In our tests on 40 insulators, half of 110 measured Raman lines were met within 1.4%, and nine in ten within 7%; the line of largest area was the one that is measured strongest in 8 of 10 crystals (whose spectra we took from memory), and no efficiency was set against a measured one."}, "notes": ["Strongest means of largest area. Widths aren't calculated, and a narrow line may stand taller.", "Only a few kinds of bond are examined in naming a mode's motion, so it may also stretch others.", "The values leave out spin–orbit coupling.", "The remaining notes are on the crystal's structure and ground state.", "The gap in r²SCAN is typically 20 to 30% too narrow, by our tests."], "caution": "Some of these results are doubtful; see the notes after them.", "structure": {"cell": {"a": 4.845, "c": 7.704}, "sites": [["Te", "4a", 0.0299, 0.0299, 0], ["O", "8b", 0.1389, 0.262, 0.184]], "relaxed_in": "r²SCAN", "starting_structure": "a calculated one from the Materials Project"}, "values": {"lines_allowed_by_symmetry": 21, "strongest_line_cm-1": 642, "strongest_line_percent_of_area": 29, "strongest_line_efficiency_1e-9_per_cm_per_sr": 1300, "total_efficiency_1e-9_per_cm_per_sr": 4700, "lines": [{"frequency_cm-1": 56, "symmetry": "B1", "area_percent_of_strongest": 23, "kinetic_energy_and_motion": "Te 53%, O 47%"}, {"frequency_cm-1": 116, "symmetry": "E", "area_percent_of_strongest": 79, "kinetic_energy_and_motion": "O 66%, Te 34%"}, {"frequency_cm-1": 129, "symmetry": "B1", "area_percent_of_strongest": 3, "kinetic_energy_and_motion": "Te 72%, O 28%"}, {"frequency_cm-1": 148, "symmetry": "A1", "area_percent_of_strongest": 74, "kinetic_energy_and_motion": "Te 72%, O 28%"}, {"frequency_cm-1": 155, "symmetry": "B2", "area_percent_of_strongest": 20, "kinetic_energy_and_motion": "Te 94%"}, {"frequency_cm-1": 173, "symmetry": "E", "area_percent_of_strongest": 5, "kinetic_energy_and_motion": "Te 62%, O 38%"}, {"frequency_cm-1": 178, "symmetry": "B1", "area_percent_of_strongest": 1, "kinetic_energy_and_motion": "Te 61%, O 39%"}, {"frequency_cm-1": 212, "symmetry": "E", "area_percent_of_strongest": "<1", "kinetic_energy_and_motion": "Te 72%, O 28%"}, {"frequency_cm-1": 213, "symmetry": "B1", "area_percent_of_strongest": 4, "kinetic_energy_and_motion": "O 97%"}, {"frequency_cm-1": 229, "symmetry": "A1", "area_percent_of_strongest": 4, "kinetic_energy_and_motion": "O 78%, Te 22%"}, {"frequency_cm-1": 285, "symmetry": "B2", "area_percent_of_strongest": 2, "kinetic_energy_and_motion": "O 100%"}, {"frequency_cm-1": 295, "symmetry": "E", "area_percent_of_strongest": "<1", "kinetic_energy_and_motion": "O 88%"}, {"frequency_cm-1": 327, "symmetry": "E", "area_percent_of_strongest": 3, "kinetic_energy_and_motion": "O 81%, Te 19%"}, {"frequency_cm-1": 331, "symmetry": "E", "area_percent_of_strongest": 2, "kinetic_energy_and_motion": "O 95%"}, {"frequency_cm-1": 376, "symmetry": "A1", "area_percent_of_strongest": 19, "kinetic_energy_and_motion": "O 100%"}, {"frequency_cm-1": 400, "symmetry": "B2", "area_percent_of_strongest": "<1", "kinetic_energy_and_motion": "O 99%"}, {"frequency_cm-1": 587, "symmetry": "B1", "area_percent_of_strongest": 5, "kinetic_energy_and_motion": "O 89%; stretches Te–O"}, {"frequency_cm-1": 634, "symmetry": "E", "area_percent_of_strongest": "<1", "kinetic_energy_and_motion": "O 91%; stretches Te–O"}, {"frequency_cm-1": 642, "symmetry": "A1", "area_percent_of_strongest": 100, "kinetic_energy_and_motion": "O 94%; stretches Te–O"}, {"frequency_cm-1": 761, "symmetry": "E", "area_percent_of_strongest": 1, "kinetic_energy_and_motion": "O 92%; stretches Te–O"}, {"frequency_cm-1": 780, "symmetry": "B2", "area_percent_of_strongest": 2, "kinetic_energy_and_motion": "O 95%; stretches Te–O"}], "optical_modes_by_where_symmetry_allows_them": {"Raman": "4A1 + 5B1 + 4B2", "infrared": "4A2", "Raman and infrared": "8E"}, "mean_electronic_permittivity": 5.01}, "measured": ["The measured highest Raman-active phonon that isn't an LO mode is 786 cm⁻¹, at 85 K, by Raman scattering, on a single crystal (quoted by Ceriotti et al., arXiv:0803.4056, 2008).", "A measured frequency includes anharmonicity, which a harmonic one leaves out, and a mode that the measurement doesn't see can lie higher.", "Measured: electronic permittivity 5.38 (alpha, tetragonal paratellurite, single crystal, along c, 300 K, FT-IR reflectance)."], "ground_state": {"method": "r²SCAN", "program": "dft", "energy_above_hull_meV_per_atom": 0, "magnetic_order": "none"}, "notes_on_the_results": {"notes": ["This crystal's measured lines, matched by symmetry and order, are as quoted by Ceriotti et al. (arXiv:0803.4056; at 85 K).", "The line at 116 cm⁻¹ is 79% as strong as the strongest, so the calculation's error could make them change places.", "In the vibration at 642 cm⁻¹, with the largest move of an atom taken as 0.1 Å, the first-order changes of length include −0.09 to +0.11 Å for Te–O (1.88 to 2.13 Å long, and changing most at 1.88).", "Polar modes are given at their transverse frequencies, with only the Raman area that is scattered within about 15 cm⁻¹ of those. Their longitudinal and oblique waves scatter at other frequencies, up to 800 cm⁻¹, and are left out of the lines, the total and the shares.", "A separate calculation of its harmonic spectrum, by frozen waves, found no imaginary mode at its own wavevectors.", "The remaining notes are on the crystal's structure and ground state.", "The crystal's relaxation began in space group P2_12_12_1 with 12 atoms in the primitive cell, and ended within 0.03 Å of the higher symmetry of space group P4_12_12."]}, "run_times": {"this_property": ["r²SCAN DFPT Γ-point phonons, permittivity and Born charges with their ground state (12 atoms, 75 k-points, further k-points of its own for the field's response): 28 s on 16 vCPUs (AMD EPYC).", "r²SCAN DFPT Raman tensors and χ⁽²⁾ with their ground state (12 atoms, 32 k-points, 75-point k-mesh for the density and further k-points of its own for the field's response): 55 s on 16 vCPUs (AMD EPYC).", "Together these used 22 vCPU-minutes."]}}